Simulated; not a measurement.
{"formula": "BaMgO2", "space_group": "P3_121", "property": "lattice thermal conductivity", "of": {"temperature_K": 300}, "method": {"name": "the phonons' Boltzmann equation with three-phonon, four-phonon and isotope scattering, and wave-like tunnelling between branches, on forces from r²SCAN", "program": "The DFT code, phono3py 4.13 and FourPhonon 1.3, with our own scripts for the force constants", "known_error": "In our test of r²SCAN near 300 K on 44 crystals that are bonded in three dimensions, it lay typically 13% above single crystals' measured values and 50% above polycrystals', and one in ten was off by a factor of 2."}, "notes": ["The crystal is taken as perfectly ordered, and any mixing of its elements on one kind of site, as in a solid solution, would usually lower the conductivity, and greatly if their masses differ widely.", "The conductivity is a mean over directions, for the perfect lattice as it is at 0 K, whether or not that survives to this temperature.", "The force constants were fitted to the forces in 118 randomly displaced supercells, with Born charges found by perturbation theory with r²SCAN.", "The strongest bonds set the cubic forces' share, which says little of a loosely held atom.", "The carriers' medians are weighted by the heat that each mode carries, and that of the free path needn't be the product of the other two. These medians follow whichever modes still carry the heat, so more scattering can raise them.", "Branches are counted from the lowest at each wavevector.", "The phonons' mesh has 729 wavevectors, and a listed mode's share of the heat is that of all its equivalent wavevectors together. The modes nearest Γ also stand for the longer waves that the mesh misses, so their shares, and those of the lowest frequencies, depend on the mesh.", "Tunnelling between branches is in the conductivity, and is left out of the shares of the heat and of the medians.", "Wavevectors q are in the reciprocal axes of the conventional cell.", "The remaining notes are on the crystal's structure and ground state.", "The gap in r²SCAN is typically 20 to 30% too narrow, by our tests."], "structure": {"cell": {"a": 5.901, "c": 6.753}, "sites": [["Ba", "3a", 0.3453, 0, "1/3"], ["Mg", "3b", 0.4248, 0, "5/6"], ["O", "6c", 0.1308, 0.702, 0.9599]], "relaxed_in": "r²SCAN", "starting_structure": "a calculated one from the Materials Project"}, "values": {"conductivity_W_per_m_K": 4.3, "conductivity_by_axis_W_per_m_K": {"a": 4.2, "b": 4.2, "c": 4.4}, "isotopically_pure_conductivity_W_per_m_K": 4.3, "conductivity_in_100_nm_grains_W_per_m_K": 2.6, "conductivity_by_axis_within_one_100_nm_grain_W_per_m_K": {"a": 2.6, "b": 2.6, "c": 2.8}, "frequency_below_which_heat_is_carried_in_100_nm_grains_cm-1": {"50%": 56, "90%": 339}, "percent_of_heat_by_the_lowest_three_branches_in_100_nm_grains": 69, "lattice_thermal_diffusivity_mm2_per_s": 2.1, "isochoric_heat_capacity_MJ_per_m3_K": 2.01, "heat_carriers": {"median_free_path_nm": 68, "median_speed_km_per_s": 2.7, "median_lifetime_ps": 24, "percent_of_heat_capacity_that_carries_half_the_heat": 0.5}, "frequency_below_which_heat_is_carried_cm-1": {"50%": 45, "90%": 236}, "percent_of_heat_by_frequency_cm-1": {"0 to 50": 63, "50 to 100": 22, "100 to 150": 2, "150 to 200": 1, "200 to 250": 3, "250 to 300": 1, "300 to 350": 2, "350 to 400": 2, "over 400": 3}, "percent_of_heat_by_branch": {"1": 25, "2": 27, "3": 29, "4": 1, "5": 1, "6": 0, "7 to 36": 16}, "modes_that_carry_the_most_heat": [{"branch": 3, "at": "q = (1/9, 0, 0)", "equivalent_wavevectors": 6, "frequency_cm-1": 39, "speed_km_per_s": 5.1, "lifetime_ps": 44, "percent_of_heat": 9.6}, {"branch": 1, "at": "q = (1/9, 0, 0)", "equivalent_wavevectors": 6, "frequency_cm-1": 22, "speed_km_per_s": 2.9, "lifetime_ps": 67, "percent_of_heat": 4.7}, {"branch": 3, "at": "q = (1/9, 0, 1/9)", "equivalent_wavevectors": 6, "frequency_cm-1": 48, "speed_km_per_s": 5.0, "lifetime_ps": 25, "percent_of_heat": 4.2}, {"branch": 3, "at": "q = (0, 1/9, 1/9)", "equivalent_wavevectors": 6, "frequency_cm-1": 49, "speed_km_per_s": 4.8, "lifetime_ps": 24, "percent_of_heat": 3.8}, {"branch": 2, "at": "q = (1/9, 0, 0)", "equivalent_wavevectors": 6, "frequency_cm-1": 22, "speed_km_per_s": 2.9, "lifetime_ps": 46, "percent_of_heat": 3.4}, {"branch": 3, "at": "q = (0, 0, 1/9)", "equivalent_wavevectors": 2, "frequency_cm-1": 29, "speed_km_per_s": 5.2, "lifetime_ps": 51, "percent_of_heat": 3.0}, {"branch": 2, "at": "q = (0, 1/9, 1/9)", "equivalent_wavevectors": 6, "frequency_cm-1": 26, "speed_km_per_s": 2.8, "lifetime_ps": 56, "percent_of_heat": 2.9}, {"branch": 2, "at": "q = (1/9, 0, 1/9)", "equivalent_wavevectors": 6, "frequency_cm-1": 27, "speed_km_per_s": 2.9, "lifetime_ps": 45, "percent_of_heat": 2.5}], "heat_capacity_weighted_anharmonic_linewidth_percent_of_frequency": 2.3, "cubic_forces_at_classical_thermal_displacements_percent_of_harmonic": 17, "four_phonon_percent_of_heat_carrying_phonons_scattering": 7, "tunnelling_percent_of_conductivity": 10}, "ground_state": {"method": "r²SCAN", "program": "dft", "energy_above_hull_meV_per_atom": 55, "magnetic_order": "none"}, "notes_on_the_results": {"notes": ["The conductivity would be 7% higher without four-phonon scattering, and unchanged in the relaxation-time approximation.", "Our own correction for the longest sound waves, which phono3py's mesh samples poorly, gives 16% of the conductivity.", "The grains' walls are taken to scatter every phonon. The conductivity in grains includes 0.41 W/(m K) of tunnelling, which was calculated again with the walls' scattering added to the modes' widths. The values by axis within one grain include tunnelling.", "Tunnelling isn't calculated again for the mean values without four-phonon scattering and with one isotope of each element, but is held at 0.41 W/(m K).", "By the fitted force constants, the lowest optical mode at Γ is 85 cm⁻¹, moving the atoms mostly along c, with 85% of its kinetic energy on Ba and 12% on O; and the lowest mode of the waves that double the cell, at M, is 56 cm⁻¹, moving the atoms mostly perpendicular to c, with 89% of its kinetic energy on Ba. A mode can be low because its atoms are heavy, so these shares needn't show which atom is held most loosely.", "A separate calculation of its harmonic spectrum, by frozen waves, found no imaginary mode at its own wavevectors."]}, "run_times": {"this_property": ["Drawing of randomly displaced supercells: 2 s on 4 vCPUs (AMD EPYC).", "r²SCAN single point, 82 runs: from 12 s (36 atoms, 6 k-points) to 28 s (60 atoms, 4 k-points) on 4 vCPUs (AMD EPYC), summing to 27 min.", "r²SCAN single point, 40 runs: from 7 s (48 atoms, 2×2×2 k-mesh) to 14 s (60 atoms, 9 k-points) on 16 vCPUs (AMD EPYC), summing to 6.6 min.", "r²SCAN DFPT permittivity and Born charges with their ground state (12 atoms, 4×4×4 k-mesh, further k-points of its own for the field's response): 7 s on 16 vCPUs (AMD EPYC).", "phono3py and FourPhonon, phonon Boltzmann transport with three-phonon scattering and randomly sampled four-phonon processes, after a fit of force constants to given forces (12 atoms, 729 three-phonon q-points): 3.6 min on 16 vCPUs (Intel Xeon).", "Together these used 4.5 vCPU-hours."]}}